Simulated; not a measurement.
{"formula": "ScZr3Ir4", "space_group": "Pmmm", "property": "Mössbauer parameters", "of": {"nucleus": "193Ir"}, "method": {"name": "r²SCAN", "program": "dft", "known_error": "These runs use's own PAW data, which differ from the ground state's."}, "notes": ["Spin–orbit coupling is left out, which can move the gradients at and beside Ir. In our tests it moved some heavy elements' by next to nothing, and Bi's in Bi₂Se₃ by over half."], "caution": "Some of these results are doubtful; see the notes after them.", "structure": {"cell": {"a": 3.572, "b": 4.424, "c": 8.848}, "sites": [["Sc", "1a", 0, 0, 0], ["Zr", "1c", 0, 0, 0.5], ["Zr", "2r", 0, 0.5, 0.2463], ["Ir", "1f", 0.5, 0.5, 0], ["Ir", "1h", 0.5, 0.5, 0.5], ["Ir", "2s", 0.5, 0, 0.2503]], "relaxed_in": "r²SCAN", "starting_structure": "a calculated one from the Alexandria database"}, "values": {"sites": {"Ir1": {"isomer_shift_mm_per_s": 1.27, "quadrupole_splitting_mm_per_s": 0.92, "Vzz_1e21_V_per_m2": 5.99, "asymmetry": 0.04, "Vzz_axis": "along a"}, "Ir2": {"isomer_shift_mm_per_s": 1.3, "quadrupole_splitting_mm_per_s": 0.34, "Vzz_1e21_V_per_m2": 1.97, "asymmetry": 0.8, "Vzz_axis": "along a"}, "Ir3": {"isomer_shift_mm_per_s": 1.29, "quadrupole_splitting_mm_per_s": 0.65, "Vzz_1e21_V_per_m2": 4.16, "asymmetry": 0.32, "Vzz_axis": "along a"}}, "mean_isomer_shift_mm_per_s": 1.29}, "ground_state": {"method": "r²SCAN", "program": "dft", "energy_above_hull_meV_per_atom": 87, "magnetic_order": "none"}, "notes_on_the_results": {"notes": ["The parameters are for atoms at rest. Velocities are for the γ ray of 73 keV. The splitting has the sign of eQVzz, for the ground level's tabulated quadrupole moment Q of +751 mb (Stone, IAEA, INDC(NDS)-0833, 2021). A site's number counts its element's sites in the structure's order.", "At Ir1, a coarser mesh of k-points changes the quadrupole splitting by 0.09 mm/s.", "At Ir2, a coarser mesh of k-points changes the quadrupole splitting by 0.04 mm/s.", "By Löwdin's projections in the DFT code, Ir1's d orbitals hold 8.06 electrons, and dxy + dx²−y² − (dxz + dyz)/2 − dz² is −0.10, with z along the axis of Vzz; Ir2's d orbitals hold 8.01 electrons, and dxy + dx²−y² − (dxz + dyz)/2 − dz² is −0.11, with z along the axis of Vzz; Ir3's d orbitals hold 8.04 electrons, and dxy + dx²−y² − (dxz + dyz)/2 − dz² is −0.11, with z along the axis of Vzz. These counts move charge from anions to cations, so they compare only between sites with like neighbours, and to about 0.03 electron. A positive imbalance makes Vzz more positive, but uneven p orbitals, which aren't counted, often outweigh it.", "The isomer shift is against Ir metal, from the density at the nucleus by a straight line that is fitted to the measured shifts of 7 sites. So few sites make the known error itself unsure, and five of them are complex ions, which we calculated in salts of our own choice."]}, "run_times": {"this_property": ["r²SCAN single point with electric field gradients (8 atoms, 2,856 k-points): 3.4 min on 4 vCPUs (Intel Xeon).", "r²SCAN single point with electric field gradients on a coarser k-mesh as a check (8 atoms, 1,296 k-points): 64 s on 4 vCPUs (Intel Xeon).", "r²SCAN single point (8 atoms, 640 k-points): 42 s on 4 vCPUs (Intel Xeon).", "Together these used 20 vCPU-minutes."]}}